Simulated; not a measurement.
{"formula": "Mg2Cu5Zn5", "space_group": "Pmmm", "property": "electric field gradients and quadrupole couplings", "method": {"name": "r²SCAN", "program": "dft", "known_error": "In our tests on 74 crystals, 83 quadrupole couplings of various elements lay typically 10% from the measured ones, and within 25% four times in five, though small ones can be far off."}, "notes": ["The gradients are for atoms at rest. Vzz is the tensor's principal value of largest size. A coupling is the size of eQVzz/h, for the isotope's tabulated quadrupole moment Q (Stone, IAEA, INDC(NDS)-0833, 2021). A site's number counts its element's sites in the structure's order."], "caution": "Some of these results are doubtful; see the notes after them.", "values": {"sites": {"Mg1": {"Vzz_1e21_V_per_m2": 1.57, "asymmetry": 0.07, "isotope": "25Mg", "quadrupole_coupling_size_MHz": 7.53, "highest_NQR_line_MHz": 2.26}, "Mg2": {"Vzz_1e21_V_per_m2": 1.53, "asymmetry": 0.02, "isotope": "25Mg", "quadrupole_coupling_size_MHz": 7.34, "highest_NQR_line_MHz": 2.2}, "Cu1": {"Vzz_1e21_V_per_m2": 4.4, "asymmetry": 0.07, "Vzz_axis": "along b", "isotope": "63Cu", "quadrupole_coupling_size_MHz": 23.4, "highest_NQR_line_MHz": 11.7}, "Cu2": {"Vzz_1e21_V_per_m2": -2.06, "asymmetry": 0.37, "Vzz_axis": "along a", "isotope": "63Cu", "quadrupole_coupling_size_MHz": 11.0, "highest_NQR_line_MHz": 5.61}, "Cu3": {"Vzz_1e21_V_per_m2": -1.2, "asymmetry": 0.12, "Vzz_axis": "along a", "isotope": "63Cu", "quadrupole_coupling_size_MHz": 6.39, "highest_NQR_line_MHz": 3.21}, "Zn1": {"Vzz_1e21_V_per_m2": 6.45, "asymmetry": 0.07, "isotope": "67Zn", "quadrupole_coupling_size_MHz": 19.0, "highest_NQR_line_MHz": 5.7}, "Zn2": {"Vzz_1e21_V_per_m2": 6.66, "asymmetry": 0.35, "isotope": "67Zn", "quadrupole_coupling_size_MHz": 19.6, "highest_NQR_line_MHz": 5.76}}}, "structure": {"cell": {"a": 4.107, "b": 4.971, "c": 8.533}, "sites": [["Mg", "1a", 0, 0, 0], ["Mg", "1g", 0, 0.5, 0.5], ["Cu", "1d", 0.5, 0, 0.5], ["Cu", "2q", 0, 0, 0.3358], ["Cu", "2r", 0, 0.5, 0.1663], ["Zn", "1f", 0.5, 0.5, 0], ["Zn", "4v", 0.5, 0.2501, 0.2553]], "relaxed_in": "r²SCAN", "starting_structure": "a calculated one from the Alexandria database"}, "ground_state": {"method": "r²SCAN", "program": "dft", "energy_above_hull_meV_per_atom": 59, "magnetic_order": "none"}, "notes_on_the_results": {"notes": ["At Cu2, a coarser mesh of k-points changes the gradient by 8%.", "At Cu3, a coarser mesh of k-points changes the gradient by 19%.", "By Löwdin's projections, Cu1's d orbitals hold 9.82 electrons, and dxy + dx²−y² − (dxz + dyz)/2 − dz² is −0.03, with z along the axis of Vzz; Cu2's d orbitals hold 9.83 electrons, and dxy + dx²−y² − (dxz + dyz)/2 − dz² is +0.03, with z along the axis of Vzz; Cu3's d orbitals hold 9.83 electrons, and dxy + dx²−y² − (dxz + dyz)/2 − dz² is +0.03, with z along the axis of Vzz. These counts move charge from anions to cations, so they compare only between sites with like neighbours, and to about 0.03 electron. A positive imbalance makes Vzz more positive, but uneven p orbitals, which aren't counted, often outweigh it.", "At Mg1, Mg2, Zn1 and Zn2, a coarser mesh of k-points may change the gradient by up to a quarter, or by 0.04 × 10²¹ V/m² where it is small."]}, "run_times": {"this_property": ["r²SCAN single point with electric field gradients (12 atoms, 1,100 k-points): 20 s on 16 vCPUs (AMD EPYC).", "r²SCAN single point with electric field gradients (12 atoms, 500 k-points): 37 s on 4 vCPUs (AMD EPYC).", "r²SCAN single point (12 atoms, 504 k-points): 43 s on 4 vCPUs (AMD EPYC).", "Together these used 11 vCPU-minutes."]}}